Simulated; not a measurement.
{"formula": "Na3NpI7", "space_group": "Cm", "property": "magnetic ground state among collinear orders", "method": {"name": "r²SCAN+rVV10", "program": "dft", "known_error": "On compounds of Ce, Yb and the actinides in our tests, it told rightly whether a magnet has a net moment or is an antiferromagnet in 29 of 41, and gave moments to 30 of 43 that have no magnetic order."}, "notes": ["The moments are spins alone, and a site's is that within a sphere whose radius is about 0.4 of its atom's shortest bond.", "A label such as I1 counts that element's sites, in the structure's order.", "The values with spin–orbit coupling rest on a further run, with no atom moved and the spins started along c. All the others leave it out. A small change in an actinide's spin doesn't show that the coupling matters little.", "A partly filled 5f shell has several states in r²SCAN, and a calculation can end in one that is up to 0.1 eV per atom above the lowest, with another gap and another ranking of the magnetic orders.", "The moments on neptunium are the spins alone, without the orbital moment, which opposes the spin and is usually as large or larger. The real moments on neptunium, and their order, may be quite different, or they may vanish.", "r²SCAN puts the filled 5f levels of neptunium too high and the empty ones too low, so the real gap may be much wider than r²SCAN's, as it was by 1.5 to 2 eV in our tests of three dioxides."], "caution": "Some of these results are doubtful; see the notes after them.", "values": {"magnetic_order": "antiferromagnetic", "kind_of_order_is_decided_in_this_method": true, "net_moment_μB_per_formula_unit": 0.0, "site_moments_μB": {"Np": [3.17, -3.17], "I1": [0.04, -0.04], "I2": [0.04, -0.04], "I4": [0.04, -0.04], "I5": [0.04, -0.04]}, "with_spin_orbit": {"sizes_of_spin_moments_μB": {"Np": 3.01}}, "without_it_on_the_same_k_points": {"sizes_of_spin_moments_μB": {"Np": 3.17}}, "list_of_orders": [{"order": "the ground state's order (spins opposed in none of the Np–Np pairs at 7.89 Å and all at 8.60 Å)", "energy_meV_per_magnetic_atom": -1.8}, {"order": "spins opposed in half of the Np–Np pairs at 7.89 Å and 1/4 at 8.60 Å", "energy_meV_per_magnetic_atom": -0.9}, {"order": "spins opposed in all of the Np–Np pairs at 7.89 Å and half at 8.60 Å", "energy_meV_per_magnetic_atom": -0.9}, {"order": "spins opposed in none of the Np–Np pairs at 7.89 Å and half at 8.60 Å", "energy_meV_per_magnetic_atom": -0.9}, {"order": "parallel spins", "energy_meV_per_magnetic_atom": 0}]}, "structure": {"cell": {"a": 14.642, "b": 9.028, "c": 7.892, "beta": 112.97}, "sites": [["Na", "2a", 0, 0, 0], ["Na", "4b", 0.0248, 0.27, 0.4623], ["Np", "2a", 0.5269, 0, 0.9682], ["I", "2a", 0.3909, 0, 0.1723], ["I", "2a", 0.6591, 0, 0.7522], ["I", "2a", 0.9139, 0, 0.2847], ["I", "4b", 0.1538, 0.2629, 0.2141], ["I", "4b", 0.3991, 0.2356, 0.7183]], "relaxed_in": "r²SCAN+rVV10", "starting_structure": "a calculated one from the Alexandria database"}, "ground_state": {"method": "r²SCAN+rVV10", "program": "dft", "energy_above_hull_meV_per_atom": 75}, "notes_on_the_results": {"notes": ["By their coarse meshes of k-points, the list's energies can be several meV off.", "Spins are parallel out to 7.89 Å, and opposed in all of the Np–Np pairs at 8.60 Å and in none at 9.03 Å. The spins form alternating (100) layers, 6.7 Å apart. With its spins parallel, the net moment is 3.00 μB per formula unit, which counts the spin outside the spheres too.", "This is the lowest state found from 11 collinear starts. The list's distances and energies, per Np, are from rougher runs with fewer k-points, on the structure relaxed from parallel spins. With the full k-points, and relaxed only where that promised a gain, this state lies 1.3 meV per Np below parallel spins. Relaxing this order promised next to no gain, so its structure is the one to which the parallel start relaxed. The list leaves out further states, from −0.6 up."]}}